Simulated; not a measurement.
{"formula": "C15H15Cl2N3O4", "space_group": "P-1", "property": "refractive index and optical absorption", "method": {"name": "r²SCAN+rVV10 by independent particles, moved to HSE06's gap, without excitons, local fields, phonons or spin–orbit coupling", "program": "dft", "known_error": "In our tests on three crystals of molecules or rare-gas atoms the refractive index was 6 to 9% too high, partly because their relaxed cells are denser than the measured ones."}, "notes": ["Local fields, which are strong in a molecule or a molecular ion, would lower the index most along its bonds, and can halve the birefringence, though they hardly changed a carbonate's.", "The onsets rest on HSE06's gap, which is too narrow in such crystals, and leave out excitons, which lower a real edge and so take back much of that error, or reverse it. In our two tests, that gap lay 0.3 and 0.4 eV above the measured edge of absorption.", "Coordinates of k are in the reciprocal axes of the conventional cell.", "The remaining notes are on the crystal's structure and ground state.", "In a crystal of molecules, the gap in r²SCAN+rVV10 was typically 35 to 45% narrower than by G₀W₀ in our tests."], "caution": "The crystal's structure or ground state is in some doubt; see the notes after the results.", "values": {"refractive_index_at_long_wavelengths": 1.72, "electronic_permittivity": 2.97, "refractive_index_at_589_nm": 1.76, "refractive_index_at_589_nm_by_polarisation": {"at 37° from a": 1.51, "at 28° from b": 1.87, "at 21° from c": 1.88}, "birefringence_at_long_wavelengths": 0.335, "birefringence_at_589_nm": 0.374, "abbe_number": 26, "onset_of_direct_absorption_at_1_per_μm_eV": 4.55, "onset_above_band_gap_eV": 0.1, "onset_of_direct_absorption_at_10_per_μm_eV": 4.71, "direct_absorption_at_589_nm_per_μm": 0, "efficiency_of_an_ideal_solar_cell_0.5_μm_thick_by_direct_absorption_percent": 0.0}, "structure": {"cell": {"a": 8.256, "b": 9.583, "c": 11.783, "alpha": 84.47, "beta": 68.86, "gamma": 65.98}, "sites": [["C", "2i", 0.1065, 0.1932, 0.171], ["C", "2i", 0.1785, 0.5465, 0.5254], ["C", "2i", 0.199, 0.4007, 0.1079], ["C", "2i", 0.2021, 0.0833, 0.6014], ["C", "2i", 0.2159, 0.97, 0.5295], ["C", "2i", 0.239, 0.5182, 0.1357], ["C", "2i", 0.2479, 0.469, 0.9145], ["C", "2i", 0.2665, 0.1978, 0.55], ["C", "2i", 0.2835, 0.6075, 0.0395], ["C", "2i", 0.3044, 0.4246, 0.5847], ["C", "2i", 0.3103, 0.4973, 0.6923], ["C", "2i", 0.2994, 0.9696, 0.4038], ["C", "2i", 0.3562, 0.1911, 0.4241], ["C", "2i", 0.3527, 0.8224, 0.9644], ["C", "2i", 0.3724, 0.077, 0.3513], ["H", "2i", -0.0165, 0.2408, 0.1428], ["H", "2i", 0.0348, 0.6009, 0.591], ["H", "2i", 0.0753, 0.1367, 0.2556], ["H", "2i", 0.1743, 0.4973, 0.4475], ["H", "2i", 0.1664, 0.8823, 0.5712], ["H", "2i", 0.2268, 0.1121, 0.0999], ["H", "2i", 0.2151, 0.3481, 0.7987], ["H", "2i", 0.2365, 0.538, 0.2252], ["H", "2i", 0.2362, 0.6328, 0.4928], ["H", "2i", 0.2138, 0.9049, 0.9653], ["H", "2i", 0.4167, 0.2727, 0.3817], ["H", "2i", 0.4281, 0.8804, 0.9861], ["H", "2i", 0.4505, 0.3745, 0.5201], ["H", "2i", 0.4324, 0.761, 0.8754], ["H", "2i", 0.4415, 0.0723, 0.2536], ["O", "2i", 0.1535, 0.312, 0.1978], ["O", "2i", 0.2377, 0.3061, 0.6292], ["O", "2i", 0.3299, 0.7191, 0.0592], ["O", "2i", 0.3653, 0.6006, 0.6749], ["N", "2i", 0.2055, 0.3723, 0.9977], ["N", "2i", 0.2492, 0.4377, 0.8016], ["N", "2i", 0.2845, 0.5869, 0.929], ["Cl", "2i", 0.1112, 0.0813, 0.7584], ["Cl", "2i", 0.3133, 0.8332, 0.3097]], "relaxed_in": "r²SCAN+rVV10", "starting_structure": "a measured one from the Crystallography Open Database"}, "ground_state": {"method": "r²SCAN+rVV10", "program": "dft", "energy_above_hull_meV_per_atom": 303, "magnetic_order": "none"}, "notes_on_the_results": {"notes": ["Every transition is moved up by 0.85 eV, which makes the least direct gap 4.45 eV, as in HSE06. That is also its band gap.", "The transition across r²SCAN+rVV10's least direct gap, at the zone-boundary point k = (0, 0, 0.5), is forbidden or nearly so: its Kane energy 2|p|²/m is under 0.01 eV. The first transition at that point whose mean Kane energy is 1 eV or more lies 0.78 eV higher.", "Some polarisation reaches 1 per μm at 4.51 eV, and at 4.86 eV all of them do, a spread of 0.35 eV. The first polarisation lies at 40° from b and the last at 38° from b, 67° apart.", "Up to 11 eV, the mean ε₂, smoothed by 0.1 eV, has peaks of 3.8 at 5.8 eV, 2.7 at 6.3 eV, 1.6 at 6.8 eV and 1.0 at 7.9 eV.", "The remaining notes are on the crystal's structure and ground state.", "The crystal's relaxation moved far from the starting structure.", "Its volume ends 9% smaller than in the measured structure from which it began. The calculation leaves out thermal and zero-point expansion."]}, "run_times": {"this_property": ["HSE06 single point with band energies (78 atoms, 12 k-points, bands at 6 k-points): 61 s on 32 vCPUs (Intel Xeon).", "r²SCAN+rVV10 single point with independent-particle optics (78 atoms, 24 k-points, 12-point k-mesh for the optics, 318 bands, k·p interpolation between the k-points): 86 s on 16 vCPUs (Intel Xeon).", "r²SCAN+rVV10 single point with independent-particle optics (78 atoms, 24 k-points, 1 k-point for the optics, 118 empty bands): 59 s on 16 vCPUs (Intel Xeon).", "Together these used 71 vCPU-minutes."]}}